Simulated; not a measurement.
{"formula": "MoO3", "space_group": "Pc", "property": "relaxed structure and formation energy", "method": {"name": "r²SCAN+rVV10", "program": "dft", "known_error": "On layered crystals in our tests, it missed measured formation enthalpies by 0.08 eV per atom and volumes by 1.9% on average. Its competing phases and elements may have used any of our builds. Put on one zero, their energies agreed within 0.13 meV per atom in nine of ten, but about one magnetic run in fifty ended in another state."}, "notes": ["DFT took every step of the relaxation. No distortion of lower symmetry was looked for, except any that an order of spins or orbitals brings, so the crystal may be unstable against one.", "The hull is built from a list of measured and predicted phases of these elements, in the same method. Most of those were relaxed by a learned potential and then loosely by DFT, which in a few left the potential's cell as it was.", "In our tests the cohesive energies of 22 transition metals missed by 0.4 eV per atom on average, and a compound carries its elements' errors in proportion.", "A label such as Mo1 counts that element's sites, in the structure's order.", "The formation energy is relative to bcc Mo and O₂ molecules.", "The gap in r²SCAN+rVV10 is typically 20 to 30% too narrow, by our tests."], "caution": "Some of these results are doubtful; see the notes after them.", "structure": {"cell": {"a": 8.181, "b": 4.887, "c": 5.328, "beta": 108.12}, "sites": [["Mo", "2a", 0, 0.2286, 0], ["Mo", "2a", 0.5009, 0.2693, 0.7111], ["O", "2a", 0.1972, 0.0832, 0.0931], ["O", "2a", 0.3978, 0.507, 0.939], ["O", "2a", 0.5168, 0.0232, 1.016], ["O", "2a", 0.7051, 0.3889, 0.8134], ["O", "2a", 0.8939, 0.0226, 0.1845], ["O", "2a", 1.023, 0.4658, 0.7001]], "relaxed_in": "r²SCAN+rVV10", "before_relaxation": {"source": "a calculated one from the Materials Project", "space_group": "Pc", "cell": {"a": 10.477, "b": 5.281, "c": 5.308, "beta": 97.02}, "sites": [["Mo", "2a", 0, 0.2438, 0], ["Mo", "2a", 0.499, 0.2532, 0.5989], ["O", "2a", 0.163, 0.2118, 0.0418], ["O", "2a", 0.4498, 0.4978, 0.8553], ["O", "2a", 0.4609, 0.0078, 0.8648], ["O", "2a", 0.6628, 0.2668, 0.6348], ["O", "2a", 0.9456, 0.0073, 0.2262], ["O", "2a", 0.9691, 0.4834, 0.7103]]}}, "values": {"formation_energy_eV_per_atom": -2.013, "energy_above_hull_meV_per_atom": 81, "cohesive_energy_eV_per_atom": 5.65, "band_gap_eV": 1.46, "gap_is_direct": true, "least_direct_gap_eV": 1.46, "density_g_per_cm3": 4.72, "volume_Å3_per_atom": 12.65, "magnetic_order": "none", "dimensions_of_bonding": 2, "is_polar": true, "nearest_neighbours_Å": {"Mo–O": 1.69}, "neighbours": {"Mo1": "6 O (3 at 1.69 to 1.81, 2 at 2.03 to 2.04 and 1 at 2.44 Å) [MoO₆ octahedron, uneven bonds, angles 75 to 105°]", "Mo2": "5 O at 1.69 to 2.04 Å [MoO₅ square pyramid]", "O1": "1 Mo at 1.69 Å", "O2 and O5": "2 Mo (1 at 1.80 to 1.81 and 1 at 2.04 Å) (129 to 130° apart)", "O3": "2 Mo at 1.80 and 1.99 Å (163° apart)", "O4": "2 Mo at 1.69 and 2.44 Å (141° apart)", "O6": "2 Mo at 1.81 and 2.03 Å (156° apart)"}, "shortest_distances_of_other_pairs_Å": {"Mo–Mo": 3.48}, "lowest_mixture_of_other_formulas": [{"formula": "Mo9O26", "space_group": "C2/c", "share_of_atoms": 0.972, "formation_energy_eV_per_atom": -2.108, "structure_is_from": "the Materials Project"}, {"formula": "O2", "space_group": "C2/m", "share_of_atoms": 0.028, "formation_energy_eV_per_atom": -0.068, "structure_is_from": "the Materials Project"}], "energy_above_that_mixture_meV_per_atom": 38, "lower_form_from_a_second_start": {"space_group": "Pc", "cell": {"a": 9.144, "b": 5.169, "c": 5.364, "beta": 125.19}, "sites": [["Mo", "2a", 0, 0.2498, 0], ["Mo", "2a", 0.4997, 0.2684, 0.4923], ["O", "2a", 0.2255, 0.1612, 0.1899], ["O", "2a", 0.4308, 0.4521, 1.09], ["O", "2a", 0.5177, -0.0422, 1.2511], ["O", "2a", 0.7265, 0.3379, 0.6611], ["O", "2a", 0.9304, 0.0465, 0.1756], ["O", "2a", 1.0193, 0.4521, 0.6744]]}}, "measured": ["Measured on MoO3 (Pnma): band gap 2.8 eV (powder, diffuse reflectance).", "Measured on MoO3 (orthorhombic alpha-MoO3, Pnma): band gap 3.2 eV.", "Measured on MoO3 (orthorhombic, Pnma): cohesive energy 2136 kJ/mol (atomization energy at 0 K).", "Measured on MoO3 (rhombic, Pnma): density 4.7 g/cm³.", "Measured on MoO3 (molybdite, Pnma): density 4.72 g/cm³ (calculated from X-ray cell).", "Measured on MoO3 (orthorhombic, Pnma): density 4.69 g/cm³.", "Measured on MoO3 (orthorhombic MoO3 type, Pnma): formation enthalpy -180.3 kcal/mol (298 K).", "Measured on MoO3 (molybdite, Pnma): formation enthalpy -745.2 kJ/mol (298 K).", "Measured on MoO3 (Pnma): optical gap 3.05 eV (approximate).", "Measured on MoO3 (orthorhombic alpha-MoO3, Pnma): smallest direct gap 3.2 eV (nanostructure, diffuse reflectance spectroscopy).", "Measured on MoO3 (Pnma): volume 12.69 Å³/atom (diffraction).", "Measured on MoO3 (Pnma): volume 12.68 Å³/atom (diffraction)."], "notes_on_the_results": {"notes": ["In a separate calculation of its elastic constants at 0 K, a strain lowered the structure's energy, so it came out mechanically unstable. These values are for it undistorted.", "The crystal's relaxation moved far from the starting structure.", "Through its 6 O, Mo1 shares corners with 5 Mo (Mo–O–Mo 129 to 156°). Through its 5 O, Mo2 shares corners with 5 Mo (Mo–O–Mo 130 to 163°).", "The strongest bonds, judged by their lengths, form layers, and the shortest contact between those is O–O at 2.78 Å.", "Started from a learned potential's guess instead, DFT relaxes the crystal into another form, with space group Pc and 12.95 Å³ per atom, which is 64 meV per atom lower.", "Neighbours in that form: Mo1 and Mo2 have 6 O (3 at 1.75 to 1.77 and 3 at 2.09 to 2.13 Å) [MoO₆ octahedron, uneven bonds, angles 78 to 102°]. O1, O2, O4, O5 and O6 have 2 Mo (1 at 1.75 to 1.77 and 1 at 2.09 to 2.13 Å) (137 to 149° apart). O3 has 2 Mo at 1.75 and 2.13 Å (169° apart). The shortest Mo–Mo distance is 3.60 Å.", "The other values and the later notes are of the crystal, and not of that form.", "The crystal lies 81 meV per atom above another structure of this formula, in space group P2_1/c. That structure has a formation energy of −2.094 eV per atom and 12.6 Å³ per atom, and is listed with 16 atoms in its primitive cell. On its own mesh of k-points, that structure's gap is 2.3 eV in r²SCAN+rVV10.", "Another structure of this formula, a measured one (COD 9014987) in space group Pnma, lies 57 meV per atom below the crystal.", "No moments survive from a start with parallel spins.", "The band gap is direct, at Γ. The valence bands are as high at the zone-boundary point k = (0.5, 0, 0), to within 0.01 eV. Here k is in the reciprocal axes of the conventional cell."]}, "run_times": {"relaxation_and_ground_state": ["The learned potential PET-MAD, first guess at the structure, which DFT may not use (16 atoms): 19 s on 4 vCPUs (Intel Xeon).", "r²SCAN+rVV10 single point, 2 runs (16 atoms, spin-polarised): 20 s (48 k-points) and 23 s (36 k-points) on 4 vCPUs (AMD EPYC).", "r²SCAN+rVV10 single point (16 atoms, 200 k-points): 12 s on 16 vCPUs (AMD EPYC).", "r²SCAN+rVV10 relaxation, 5 runs (16 atoms): from 10 s (48 k-points, 4 steps) to 21 s (36 k-points, 13 steps) on 16 vCPUs (AMD EPYC), summing to 72 s.", "r²SCAN+rVV10 single point with band energies (16 atoms, 48 k-points, bands at 120 k-points): 17 s on 16 vCPUs (AMD EPYC).", "r²SCAN+rVV10 single point with band energies (16 atoms, 48 k-points, bands at 20 k-points): 16 s on 4 vCPUs (AMD EPYC).", "Together these used 32 vCPU-minutes."]}}